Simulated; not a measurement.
{"formula": "Ag2SO3", "space_group": "P2_1/c", "property": "doping limits", "method": {"name": "r²SCAN supercells of the charged native defects, at one k-point, corrected for their size, and set against HSE06's band edges", "program": "VASP 6.6.1, with our DFT code for the band edges and the permittivity, and pydefect 0.10.1 for the correction", "known_error": "Where two crystals' limits differed by 0.75 eV or more, the one with the lower value had reached the higher measured carrier density in 26 of 26 p-type pairs, mostly against three oxides, and 36 of 47 n-type ones, and in wide gaps the limits can be too hopeful by 0.7 eV or more."}, "notes": ["The limits are from vacancies of Ag, S and O; the vacancy of a whole SO₃ ion; interstitial Ag, S and O; the antisites O on Ag, O on S, Ag on O and S on O. Net charges are in brackets, with any spin. With its electrons paired, each is taken at its usual charges, or, if it has none, at growing charges of both signs, up to one that is too great for it, and beyond 4 only as far as its ions' full charges lead. Unpaired electrons are tried where one of those states has a level for them. A listed state needn't be the defect's stable one anywhere in the gap, and at a high charge may include carriers that the host traps beside it. No molecular ion was calculated as an interstitial. The supercell has 96 atoms, and its images lie 12.2 Å apart. There, at one mean-value k-point, away from Γ, VASP relaxed 116 defect structures with PBEsol, and then, with r²SCAN, each defect's best at each charge that it held. A relaxation stops, often at its first step in the second functional, once it is predicted to gain under 4 meV more in the first or 8 meV in the second, and that gain is counted. One that runs out of steps may have up to 50 meV left. The size correction (after Kumagai and Oba) uses a static permittivity of 8.4 to 11.1 by axis.", "A limit is the Fermi level at which the first of these native defects costs nothing, and says nothing of whether a dopant dissolves or is shallow.", "The remaining notes are on the crystal's structure and ground state.", "r²SCAN puts Cu's and Ag's filled d levels too high, so such a compound's gap is typically 0.8 to 1.5 eV too narrow, and can close."], "caution": "Some of these results are doubtful; see the notes after them.", "structure": {"cell": {"a": 4.603, "b": 8.01, "c": 10.276, "beta": 111.88}, "sites": [["Ag", "4e", 0.069, 0.0217, 0.2027], ["Ag", "4e", 0.3652, 0.1129, 0.5641], ["S", "4e", 0.313, 0.7076, 0.6201], ["O", "4e", 0.1644, 0.6238, 0.1281], ["O", "4e", 0.3086, 0.6944, 0.4721], ["O", "4e", 0.3462, 0.2196, 0.784]], "relaxed_in": "r²SCAN", "starting_structure": "a measured one from the Crystallography Open Database"}, "values": {"host_band_gap_eV": 3.51, "p_type_limit_above_valence_band_eV": 0.14, "n_type_limit_below_conduction_band_eV": 2.21, "growth_for_these_limits": "the only one that competing phases leave", "are_only_lower_bounds": true}, "ground_state": {"method": "r²SCAN", "program": "our DFT code", "energy_above_hull_meV_per_atom": 97, "magnetic_order": "none"}, "notes_on_the_results": {"notes": ["Aligned by the mean electrostatic potential, HSE06's valence-band top lies 0.67 eV below r²SCAN's, and its conduction-band bottom 0.31 eV above r²SCAN's, whose gap is 2.54 eV with the supercell's settings. The chemical potentials are bounded by the crystal's competing phases, calculated in our DFT code with r²SCAN at 0 K, and by O₂ at 1000 K and 1 bar, with free energies from CODATA and the NIST-JANAF tables. Any lower form of its own formula is ignored. These energies put the crystal 97 meV per atom above its competing phases of other formulas, so it is taken as level with them, which narrows the chemical potentials' range or fixes them. No growth is in equilibrium with so unstable a crystal. Its own atoms' chemical potentials are on average 0.10 eV higher than those that are used, and one element's may be many times that, which could shift a limit either way.", "p-type limit: 0.14 eV, counted from the valence-band top into the gap. With the Fermi level there, the O vacancy (2+) costs nothing. This is with chemical potentials, counted from the elements at 0 K, of −0.22 eV for Ag, −0.01 eV for S and −1.63 eV for O, in equilibrium with solid AgS₂ (structure by analogy), solid Ag₃SO₄ from our own calculations and solid Ag₂S₂O₇ from the Materials Project. The limit depends on how stable solid AgS₂ and solid Ag₃SO₄ really are, for which only a predicted structure was used.", "In that growth, with the Fermi level at the valence-band top, the formation energies, in the order in which the donors would pin it, are −0.29 eV for the O vacancy (2+), 0.32 eV for Ag on O (3+), 0.11 eV for the O vacancy (+, spin 1/2), 0.35 eV for the SO₃ vacancy (2+), 0.40 eV for Ag on O (2+, spin 1/2), 0.27 eV for interstitial Ag (+), 0.29 eV for interstitial S (+, spin 1/2), 0.51 eV for S on O (+, spin 1/2), 1.43 eV for interstitial S (2+), 1.08 eV for Ag on O (+), 5.67 eV for O on Ag (3+), 2.13 eV for the SO₃ vacancy (+, spin 1/2), 4.27 eV for O on Ag (2+, spin 1/2), 9.47 eV for O on S (3+, spin 1/2), 3.23 eV for O on Ag (+), 8.83 eV for O on S (2+) and 7.65 eV for O on S (+, spin 3/2). Where a defect costs more at a greater charge, by these energies it never takes that charge with the Fermi level in the gap. Around the O vacancy (2+), its nearest S (at first 1.51 Å away) moves about 0.1 Å inwards.", "n-type limit: 2.21 eV, counted from the conduction-band bottom into the gap. With the Fermi level there, O on Ag (−) costs nothing. This is in the same growth. The limit depends on how stable solid AgS₂ and solid Ag₃SO₄ really are, for which only a predicted structure was used.", "In that growth, with the Fermi level at the conduction-band bottom, the formation energies, in the order in which the acceptors would pin it, are −2.21 eV for O on Ag (−), −1.95 eV for the Ag vacancy (−), −3.67 eV for O on Ag (3−), −0.67 eV for S on O (2−), −0.45 eV for interstitial O (2−), 0.42 eV for the S vacancy (4−), 0.11 eV for S on O (−, spin 1/2), 1.06 eV for the S vacancy (3−, spin 1/2), 1.24 eV for interstitial O (−, spin 1/2), 4.62 eV for O on S (3−, spin 1/2), 1.61 eV for Ag on O (−), 4.52 eV for O on S (2−) and 5.98 eV for O on S (−, spin 1/2). Where a defect costs more at a greater charge, by these energies it never takes that charge with the Fermi level in the gap. For the S vacancy (5−), O on S (4−), O on S (6−), a lower form of Ag on O (−), Ag on O (3−), a lower form of S on O (2−) and S on O (4−) there is only a rough estimate from PBEsol, by which each would pin the Fermi level later. O on Ag (−) has 1 S at 1.42 Å, where Ag had 4 O at 2.41 to 2.76 Å and 1 S at 2.46 Å (of which 4 O are now 3.10 to 3.98 Å away), and lies 1.3 Å off the site.", "HSE06 often falls short in a gap this wide. DD-RSH-CAM, a hybrid whose exact exchange follows the crystal's screening in r²SCAN, puts the band edges 4.7 eV apart, by our DFT code and without spin–orbit coupling. In oxides that is often 0.5 eV or more too wide. With its edges in place of HSE06's, the same defects would give a p-type limit of 1.02 eV and an n-type limit of 2.54 eV. In our tests on four oxides and nitrides, published n-type limits lay within about 0.2 eV of DD-RSH-CAM's, and three p-type ones between the two hybrids'.", "Interstitial S (4+), interstitial S (3+), O on S (4+), S on O (2+), S on O (4+) and S on O (3+) are left out, since each doesn't hold that charge here, and takes electrons from the valence band or from distant atoms. O on Ag (2−) is left out, since it doesn't hold that charge here, and gives electrons to the conduction band or to distant atoms. Whether a defect holds a charge was tested only in PBEsol or r²SCAN, so a state that is left out might be held with the Fermi level between r²SCAN's band edge and HSE06's. The p-type limit lies beyond r²SCAN's own band edge, so such a state could pin the Fermi level sooner. A hole or an electron in a wide orbital that is made of a band's own states is taken to move with that band's edge from r²SCAN to HSE06. The formation energies above include that change, which is 0.67 eV for the SO₃ vacancy (+, spin 1/2), 1.34 eV for interstitial S (2+), 2.67 eV for O on Ag (3+), 1.34 eV for O on Ag (2+, spin 1/2), 1.34 eV for O on S (2+), 2.00 eV for O on S (3+, spin 1/2) and 0.67 eV for S on O (+, spin 1/2).", "A self-trapped hole in the perfect crystal, which isn't counted here, costs nothing with the Fermi level perhaps 0.26 eV above the valence-band top, so by this method it pins the Fermi level there first."]}, "run_times": {"this_property": ["Our DFT code, r²SCAN single point (24 atoms, 36 k-points): 14 s on 4 vCPUs (AMD EPYC).", "Our DFT code, HSE06 single point with band energies (24 atoms, 45 k-points, bands at 3 k-points): 5.0 min on 16 vCPUs (AMD EPYC).", "Our DFT code, r²SCAN single point with band energies (24 atoms, 64 k-points, bands at 4 k-points): 10 s on 16 vCPUs (AMD EPYC).", "Our DFT code, r²SCAN DFPT Γ-point phonons, permittivity and Born charges with their ground state (24 atoms, 54 k-points, further k-points of its own for the field's response): 6 s on one H100 GPU.", "pydefect, finite-size charge corrections, 149 runs: 2 to 4 s each on 4 vCPUs, summing to 6.2 min.", "Our DFT code, r²SCAN DFPT permittivity and Born charges with their ground state (24 atoms, 54 k-points, further k-points of its own for the field's response): 22 s on 16 vCPUs (AMD EPYC).", "Our DFT code, RPA@r²SCAN dielectric matrix at one q-point with its ground state (24 atoms, 2 k-points, 1,467 empty bands, 150 eV screening cutoff): 61 s on 16 vCPUs (Intel Xeon).", "Our DFT code, DD-RSH-CAM single point (24 atoms, 45 k-points): 2.5 min on 16 vCPUs (AMD EPYC).", "Our DFT code, DD-RSH-CAM's screened stand-in single point with band energies (24 atoms, 45 k-points, bands at 3 k-points): 5.1 min on 16 vCPUs (AMD EPYC).", "Its runs, timed or not, include those on the perfect crystal, and any on an element, but not those behind its hull of competing phases."]}}